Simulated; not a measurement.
{"formula": "La2B3Br", "space_group": "P-6m2", "property": "electric field gradients and quadrupole couplings", "method": {"name": "r²SCAN", "program": "dft", "known_error": "In our tests on 74 crystals, 83 quadrupole couplings of various elements lay typically 10% from the measured ones, and within 25% four times in five, though small ones can be far off."}, "notes": ["The gradients are for atoms at rest. Vzz is the tensor's principal value of largest size. A coupling is the size of eQVzz/h, for the isotope's tabulated quadrupole moment Q (Stone, IAEA, INDC(NDS)-0833, 2021). A site's number counts its element's sites in the structure's order."], "structure": {"cell": {"a": 7.856, "c": 8.548}, "sites": [["La", "2g", 0, 0, 0.231], ["La", "6n", 0.5005, 0.4995, 0.2177], ["B", "3j", 0.1397, 0.8603, 0], ["B", "3j", 0.263, 0.737, 0], ["B", "3j", 0.7371, 0.2629, 0], ["B", "3j", 0.8606, 0.1394, 0], ["Br", "1d", "1/3", "2/3", 0.5], ["Br", "3k", 0.8306, 0.1694, 0.5]], "relaxed_in": "r²SCAN", "starting_structure": "a calculated one from the Materials Project"}, "values": {"sites": {"La1": {"Vzz_1e21_V_per_m2": -8.02, "asymmetry": 0.0, "isotope": "139La", "quadrupole_coupling_size_MHz": 39.9, "highest_NQR_line_MHz": 8.56}, "La2": {"Vzz_1e21_V_per_m2": -5.12, "asymmetry": 0.44, "isotope": "139La", "quadrupole_coupling_size_MHz": 25.5, "highest_NQR_line_MHz": 5.36}, "B1": {"Vzz_1e21_V_per_m2": -0.88, "asymmetry": 0.59, "isotope": "11B", "quadrupole_coupling_size_MHz": 0.862, "highest_NQR_line_MHz": 0.455}, "B2": {"Vzz_1e21_V_per_m2": 1.63, "asymmetry": 0.34, "isotope": "11B", "quadrupole_coupling_size_MHz": 1.6, "highest_NQR_line_MHz": 0.816}, "B3": {"Vzz_1e21_V_per_m2": 1.65, "asymmetry": 0.28, "isotope": "11B", "quadrupole_coupling_size_MHz": 1.62, "highest_NQR_line_MHz": 0.818}, "B4": {"Vzz_1e21_V_per_m2": -0.85, "asymmetry": 0.66, "isotope": "11B", "quadrupole_coupling_size_MHz": 0.835, "highest_NQR_line_MHz": 0.447}, "Br1": {"Vzz_1e21_V_per_m2": 6.61, "asymmetry": 0.0, "Vzz_axis": "along c", "isotope": "79Br", "quadrupole_coupling_size_MHz": 49.3, "highest_NQR_line_MHz": 24.7}, "Br2": {"Vzz_1e21_V_per_m2": 6.21, "asymmetry": 0.26, "Vzz_axis": "along c", "isotope": "79Br", "quadrupole_coupling_size_MHz": 46.4, "highest_NQR_line_MHz": 23.5}}}, "ground_state": {"method": "r²SCAN", "program": "dft", "energy_above_hull_meV_per_atom": 2, "magnetic_order": "none"}, "notes_on_the_results": {"notes": ["By Löwdin's projections, Br1's p orbital along the axis of Vzz holds 1.73 electrons, and the two across it 1.81 each on average; Br2's p orbital along the axis of Vzz holds 1.73 electrons, and the two across it 1.81 each on average. These counts move charge from anions to cations, so they compare only between sites with like neighbours, and to about 0.03 electron. In our tests an imbalance of under 0.2 electron followed the gradient poorly.", "At La1, La2, B1, B2, B3 and B4, a coarser mesh of k-points may change the gradient by up to a quarter, or by 0.04 × 10²¹ V/m² where it is small."]}, "run_times": {"this_property": ["r²SCAN single point with electric field gradients, 2 runs (24 atoms): 16 s (294 k-points) and 31 s (8×8×8 k-mesh) on 16 vCPUs (AMD EPYC).", "r²SCAN single point (24 atoms, 294 k-points): 29 s on 16 vCPUs (AMD EPYC).", "Together these used 20 vCPU-minutes."]}}